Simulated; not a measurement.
{"formula": "NiTiVS4", "space_group": "Imma", "property": "surface energy and work function", "of": {"face": "(0 1 1)", "termination": "half a plane of TiV2, with 4 S at 1.39 Å beneath it as cut"}, "method": {"name": "r²SCAN on a slab", "program": "dft"}, "notes": ["The cut leaves half of one plane on each side, and a face that ends in a whole plane can have very different values.", "The cut breaks 14.4 V–S (2.41 to 2.43 Å) and 7.2 Ti–S (2.44 Å) bonds per nm², for the two new faces together.", "The slab is bare and stoichiometric. A learned potential (PET-OMat) chose its cut and starting positions, from which r²SCAN relaxed it.", "The remaining notes are on the crystal's structure and ground state.", "Without a U, r²SCAN can turn an insulating sulfide or selenide with moments into a metal, as r²SCAN did GaV₄S₈ in our tests, though most such metals had no gap in HSE06 either.", "r²SCAN can give a metal moments that are too large, or that the real one lacks, and can choose the wrong order."], "caution": "Some of these results are doubtful; see the notes after them.", "structure": {"cell": {"a": 6.95, "b": 7.103, "c": 9.694}, "sites": [["Ni", "4e", 0, 0.25, 0.632], ["Ti", "4a", 0, 0, 0], ["V", "4c", 0.25, 0.25, 0.25], ["S", "8h", 0, 0.0139, 0.2516], ["S", "8i", 0.2411, 0.25, -0.0006]], "relaxed_in": "r²SCAN", "starting_structure": "a calculated one from the Alexandria database", "slab": {"atoms": 56, "thickness_A": 11.5, "surface_cell": {"a": 6.95, "b": 12.02, "gamma": 90.0}}}, "values": {"surface_energy_J_per_m2": null, "work_function_eV": null}, "ground_state": {"method": "r²SCAN", "program": "dft", "energy_above_hull_meV_per_atom": 11, "magnetic_order": "ferrimagnetic"}, "notes_on_the_results": {"notes": ["The slab, or the cell that it's set against, may not have kept the crystal's state of spins and orbitals. So its figures are unreliable, and none is given as a value."], "on_the_method": {"known_error": "None applies, since it gives no value."}}, "run_times": {"this_property": ["The learned potential PET-OMat, first guess at the structure, which DFT may not use (14 atoms): 12 s on 4 vCPUs (AMD EPYC).", "The learned potential PET-OMat, screening and relaxations of candidate slabs, 3 runs (at most 96 atoms): from 81 s (1 face) to 5.0 min (12 faces) on 16 vCPUs, summing to 7.8 min.", "r²SCAN relaxation in a fixed cell, 3 runs (spin-polarised, cell with vacuum): from 2.8 min (42 atoms, 36 k-points, 6 steps) to 8.8 min (42 atoms, 36 k-points, 8 steps) on 16 vCPUs (Intel Xeon), summing to 16 min.", "r²SCAN single point, 6 runs (spin-polarised): from 73 s (14 atoms, 896 k-points) to 7.1 min (56 atoms, 40 k-points, cell with vacuum) on 16 vCPUs (Intel Xeon), summing to 24 min.", "Together these used 13 vCPU-hours.", "These runs were for 3 cuts of its faces together."]}}